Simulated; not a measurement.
{"formula": "PdAgAu", "space_group": "I4mm", "property": "band gap", "method": {"name": "HSE06, without phonons or spin–orbit coupling", "program": "dft", "known_error": "In our tests HSE06 closed several narrow gaps, of up to 0.3 eV, and an optical one of 0.75 eV. A zero can also be false where the real crystal has a lower symmetry."}, "caution": "The crystal's structure or ground state is in some doubt; see the notes after the results.", "structure": {"cell": {"a": 2.869, "c": 12.008}, "sites": [["Pd", "2a", 0, 0, 0], ["Ag", "2a", 0, 0, 0.3368], ["Au", "2a", 0, 0, 0.6637]], "relaxed_in": "r²SCAN", "starting_structure": "a calculated one from the Alexandria database"}, "values": {"band_gap_eV": 0.0, "band_gap_with_spin_orbit_eV": null}, "ground_state": {"method": "r²SCAN", "program": "dft", "energy_above_hull_meV_per_atom": 22, "band_gap_eV": 0.0, "band_gap_with_spin_orbit_eV": 0.0, "magnetic_order": "none"}, "notes_on_the_results": {"notes": ["HSE06 with spin–orbit coupling wasn't run, since so plain a metal would have no gap with it either.", "The remaining notes are on the crystal's structure and ground state.", "Another structure of this formula, one built by analogy with a form of LiPdAu, in space group C2, lies 22 meV per atom below the crystal."]}, "run_times": {"this_property": ["HSE06 single point with band energies (3 atoms, 512 k-points, bands at 6 k-points): 14 s on 16 vCPUs (AMD EPYC)."]}}